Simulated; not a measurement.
{"material": "amorphous SiO₂/largely crystalline HfO₂ with an oxide layer of Tl", "family": "dipole layers between amorphous silica and largely crystalline hafnia", "design": {"dopant": "Tl", "codopant": null, "share": 50}, "added_cations_1e14_per_cm2": {"Tl": 7.26}, "method": "Learned potentials made this structure. NEP89 quenched the two films, and PET-MAD relaxed them, and then, with every mass set to 25 u, melted the middle of the stack at 5000 K, held it at 3200 K for 4.5 ps, cooled it to 1400 K in 9 ps and then to 100 K, and relaxed it. r²SCAN at 500 eV (PAW, Γ point, dipole correction) then relaxed it for up to 12 steps, towards 0.12 eV/Å. Atoms tagged 0 stayed where the potentials put them, and those tagged 2 moved as one body. The undoped stacks' and crystalline oxides' values were calculated beforehand in the DFT code, with the same PAW files. A threshold shift is the vacuum step of a blank, which is the same stack with a layer of HfO₂, less this stack's.", "check_against_measurements": "This method missed its check: for six elements, differences between mean shifts were 0.32 V off, where 0.25 was allowed and predicting no change gives 0.44. That supports a large change's direction, and not its size. The other quantities are unchecked. No measured shift was compared for Tl.", "limits": "There is no silicon channel, gate metal or fixed charge, and the layer was put at the interface by hand. The potentials have no explicit long-range electrostatics. PET-MAD's energies favour large dipoles more than r²SCAN's do, so it probably exaggerates differences between layers. The slab's free faces can set its gap. The melt's height is fixed by an assumed volume for each oxide, which the added thickness mostly repeats.", "note": "This is one small glass. Its step scatters from glass to glass by 0.6 to 1.2 V, depending on the layer, so only the mean of many is a prediction. A state's shares are as the DFT code divides it among the atoms, and another division would give other shares.", "zero_of_the_shifts": "The blank only adds HfO₂ to HfO₂, which should shift nothing, yet its vacuum step lies 0.26 ± 0.05 V from that of the stack with no layer, for an unknown cause. So the zero of these shifts is unsure by about that much, and those from the blank were mostly more negative than the measured ones.", "threshold_shift_of_all_cells_V": {"mean": -1.111, "standard_error": 0.082, "cells": 122, "mean_from_the_stack_with_no_layer": -0.859}, "r2SCAN": {"vacuum_step_hafnia_less_silica_eV": -0.436, "slab_gap_eV": 3.036, "highest_filled_state_shares": {"O": 0.6, "Si": 0.01, "Hf": 0.03, "Tl": 0.36}, "lowest_empty_state_shares": {"O": 0.32, "Si": 0.01, "Hf": 0.04, "Tl": 0.62}, "threshold_shift_V": -1.204, "largest_force_left_eV_per_angstrom": 0.152, "dopants": {"Tl": {"effective_coordination_number": 3.3, "oxygen_bond_angstrom": 2.631, "share_of_its_oxygens_on_Si": 0.55, "share_of_its_oxygens_on_Hf": 0.59}}, "Si_O_Si_bridges": 43, "oxygens_on_one_Si": 10, "O_O_bonds": 0}, "HSE06_on_that_structure": {"vacuum_step_hafnia_less_silica_eV": -0.484, "slab_gap_eV": 3.638}, "structure_from_the_learned_potentials": {"cell_angstrom": [10.5, 10.5, 29.0], "elements": "O O Si O Si O Si O O O O Si O Si O O Si O O O O O O Si O O O O Si O O O Si Si Si O O Si O O Si O Si O O Si Si O O Si O Si Si O Si Si O O O O O O O O O O O Si O O Si Si O O Hf Hf O O O Hf Hf O O O O Hf Hf O Hf O Hf Hf O O O O O O O Hf Hf O O O O O O O O O Hf Hf O O O Hf Hf O O Hf O Hf O O O O Hf O Hf Hf O Hf Hf O O O O O Hf O Hf O O O Tl Tl O Tl Tl Tl O Tl Tl O O Tl", "tags": "000011001110110101010000001100001000010110110011101011110100011001001010111221221112122122212111212211112111122112121222212221112221122212121221111111111111", "positions_angstrom": [[2.664, 7.051, 7.405], [5.564, 3.476, 7.876], [6.219, 0.589, 6.906], [2.446, 10.055, 8.816], [4.679, 4.162, 11.844], [7.405, 9.835, 10.209], [6.163, 3.412, 6.376], [1.375, 8.033, 5.372], [9.25, 9.495, 14.199], [6.739, 6.646, 9.95], [10.224, 8.224, 11.999], [8.824, 4.387, 7.194], [5.24, 5.724, 11.808], [5.556, 1.51, 11.868], [7.292, 1.156, 8.018], [0.573, 5.778, 11.336], [5.41, 6.345, 5.882], [4.086, 7.04, 9.783], [6.736, 7.254, 5.573], [0.132, 10.368, 9.898], [0.376, 8.959, 7.624], [8.032, 5.595, 7.874], [9.531, 3.603, 8.434], [0.558, 3.048, 8.456], [3.46, 4.846, 8.455], [6.916, 9.828, 6.172], [3.415, 4.156, 12.808], [6.083, 1.538, 10.304], [0.179, 8.973, 6.025], [4.008, 6.889, 5.188], [3.392, 2.081, 8.476], [5.607, 4.732, 5.558], [0.798, 5.436, 17.63], [7.649, 8.38, 6.364], [3.836, 6.4, 8.332], [9.908, 4.815, 6.053], [5.872, 1.86, 5.909], [9.125, 8.21, 13.196], [5.21, 6.528, 7.481], [1.204, 7.993, 9.903], [10.341, 1.266, 10.639], [7.77, 8.082, 7.974], [5.38, 6.949, 10.762], [9.289, 6.924, 9.826], [9.162, 8.438, 5.726], [3.307, 0.58, 7.854], [7.964, 6.822, 8.925], [6.471, 0.246, 12.489], [0.104, 1.127, 12.226], [0.934, 4.253, 5.948], [3.951, 9.597, 15.291], [4.21, 3.451, 8.74], [7.416, 0.894, 9.646], [4.052, 1.168, 12.234], [1.028, 9.346, 9.039], [6.778, 9.377, 11.654], [0.987, 2.714, 5.326], [4.464, 3.632, 10.328], [1.383, 4.032, 7.477], [1.86, 5.415, 5.314], [4.829, 0.07, 7.602], [0.706, 2.567, 10.024], [8.763, 1.582, 10.27], [2.594, 0.757, 6.399], [7.766, 3.491, 6.394], [5.839, 3.07, 12.402], [0.278, 0.039, 5.519], [2.464, 6.873, 5.785], [5.433, 8.448, 11.43], [0.528, 1.597, 7.708], [0.097, 7.188, 10.776], [1.073, 1.298, 6.178], [4.966, 5.567, 17.926], [7.576, 4.992, 17.831], [8.635, 8.782, 19.703], [2.436, 8.768, 23.391], [0.965, 8.77, 21.998], [9.952, 3.402, 20.215], [8.936, 8.779, 21.79], [2.438, 1.766, 23.39], [4.101, 8.879, 19.47], [7.658, 6.986, 19.606], [0.855, 4.012, 16.819], [1.29, 0.019, 23.812], [0.596, 6.654, 16.544], [2.437, 5.264, 23.388], [10.353, 3.517, 22.275], [2.615, 8.758, 18.0], [7.69, 5.269, 23.375], [3.735, 7.016, 23.761], [5.1, 7.018, 22.285], [0.181, 2.138, 16.788], [3.734, 0.017, 23.766], [7.628, 10.461, 19.493], [10.116, 0.049, 20.177], [5.464, 8.504, 18.068], [8.936, 1.768, 21.793], [10.051, 5.512, 18.595], [0.968, 5.266, 21.992], [5.098, 0.018, 22.288], [8.575, 4.835, 19.66], [3.763, 0.993, 17.716], [1.033, 0.634, 17.786], [9.67, 9.027, 17.869], [3.682, 8.772, 21.805], [7.846, 7.508, 16.486], [4.594, 7.041, 20.176], [4.278, 3.39, 19.898], [2.471, 10.337, 20.005], [6.212, 8.769, 21.992], [5.101, 3.517, 22.285], [6.628, 6.791, 17.887], [7.346, 3.212, 19.841], [6.214, 1.766, 21.998], [10.488, 7.834, 19.998], [10.355, 7.018, 22.274], [9.812, 8.11, 16.046], [8.987, 7.021, 23.743], [6.544, 0.016, 23.81], [7.689, 8.769, 23.377], [8.94, 5.27, 21.79], [2.595, 10.361, 16.446], [1.29, 3.518, 23.812], [8.985, 0.021, 23.753], [3.686, 1.765, 21.804], [9.058, 2.153, 17.831], [8.648, 1.681, 19.716], [1.748, 1.319, 15.227], [7.692, 1.767, 23.381], [10.352, 0.021, 22.278], [3.734, 3.513, 23.761], [0.214, 0.45, 14.146], [3.659, 1.42, 19.639], [6.214, 5.269, 21.991], [6.545, 3.521, 23.806], [1.292, 7.015, 23.806], [0.893, 9.389, 15.517], [8.985, 3.52, 23.746], [0.903, 9.43, 19.064], [3.686, 5.264, 21.805], [3.818, 5.292, 19.486], [0.968, 1.769, 21.996], [6.546, 7.02, 23.805], [5.02, 0.086, 20.134], [6.264, 10.164, 16.276], [1.916, 5.979, 13.32], [9.664, 1.709, 15.124], [3.161, 9.59, 12.802], [8.514, 4.85, 15.48], [6.199, 3.024, 17.622], [7.686, 8.327, 12.471], [3.945, 2.622, 14.599], [9.108, 4.298, 11.561], [9.395, 7.003, 14.217], [2.173, 5.584, 18.499], [3.507, 7.112, 16.037]]}, "structure_after_r2SCAN": {"cell_angstrom": [10.5, 10.5, 29.0], "elements": "O O Si O Si O Si O O O O Si O Si O O Si O O O O O O Si O O O O Si O O O Si Si Si O O Si O O Si O Si O O Si Si O O Si O Si Si O Si Si O O O O O O O O O O O Si O O Si Si O O Hf Hf O O O Hf Hf O O O O Hf Hf O Hf O Hf Hf O O O O O O O Hf Hf O O O O O O O O O Hf Hf O O O Hf Hf O O Hf O Hf O O O O Hf O Hf Hf O Hf Hf O O O O O Hf O Hf O O O Tl Tl O Tl Tl Tl O Tl Tl O O Tl", "tags": "000011001110110101010000001100001000010110110011101011110100011001001010111221221112122122212111212211112111122112121222212221112221122212121221111111111111", "positions_angstrom": [[2.664, 7.051, 7.405], [5.564, 3.476, 7.876], [6.219, 0.589, 6.906], [2.446, 10.055, 8.816], [4.711, 4.17, 11.83], [7.415, 9.835, 10.179], [6.163, 3.412, 6.376], [1.375, 8.033, 5.372], [9.236, 9.67, 14.073], [6.747, 6.643, 9.931], [10.264, 8.161, 12.026], [8.824, 4.387, 7.194], [5.296, 5.717, 11.788], [5.568, 1.512, 11.83], [7.292, 1.156, 8.018], [0.54, 5.703, 11.28], [5.41, 6.345, 5.882], [4.098, 7.037, 9.779], [6.736, 7.254, 5.573], [0.142, 10.366, 9.907], [0.376, 8.959, 7.624], [8.032, 5.595, 7.874], [9.531, 3.603, 8.434], [0.558, 3.048, 8.456], [3.46, 4.846, 8.455], [6.916, 9.828, 6.172], [3.477, 4.169, 12.821], [6.091, 1.542, 10.27], [0.179, 8.973, 6.025], [4.008, 6.889, 5.188], [3.392, 2.081, 8.476], [5.607, 4.732, 5.558], [0.636, 5.919, 17.463], [7.649, 8.38, 6.364], [3.836, 6.4, 8.332], [9.908, 4.815, 6.053], [5.872, 1.86, 5.909], [9.149, 8.295, 13.194], [5.21, 6.528, 7.481], [1.209, 7.973, 9.901], [10.349, 1.29, 10.597], [7.77, 8.082, 7.974], [5.396, 6.951, 10.754], [9.298, 6.942, 9.821], [9.162, 8.438, 5.726], [3.307, 0.58, 7.854], [7.979, 6.826, 8.925], [6.491, 0.256, 12.451], [0.099, 1.243, 12.174], [0.934, 4.253, 5.948], [3.802, 10.015, 15.209], [4.21, 3.451, 8.74], [7.424, 0.89, 9.633], [4.062, 1.183, 12.174], [1.03, 9.33, 9.05], [6.794, 9.38, 11.63], [0.987, 2.714, 5.326], [4.47, 3.634, 10.321], [1.383, 4.032, 7.477], [1.86, 5.415, 5.314], [4.829, 0.07, 7.602], [0.735, 2.576, 10.004], [8.772, 1.594, 10.226], [2.594, 0.757, 6.399], [7.766, 3.491, 6.394], [5.875, 3.068, 12.362], [0.278, 0.039, 5.519], [2.464, 6.873, 5.785], [5.456, 8.449, 11.412], [0.528, 1.597, 7.708], [0.118, 7.146, 10.785], [1.073, 1.298, 6.178], [4.532, 6.474, 17.648], [7.111, 5.679, 17.782], [8.429, 9.503, 19.517], [2.26, 9.56, 23.188], [0.79, 9.563, 21.794], [9.814, 4.23, 19.986], [8.76, 9.572, 21.587], [2.262, 2.558, 23.187], [3.99, 9.662, 19.302], [7.461, 7.72, 19.41], [0.828, 4.483, 16.702], [1.114, 0.812, 23.608], [0.737, 7.189, 16.429], [2.261, 6.056, 23.185], [10.178, 4.31, 22.072], [2.452, 9.33, 17.976], [7.515, 6.062, 23.172], [3.559, 7.809, 23.557], [4.924, 7.811, 22.082], [0.069, 2.624, 16.594], [3.558, 0.81, 23.562], [7.494, 11.217, 19.22], [9.946, 0.761, 19.981], [5.379, 9.342, 17.942], [8.761, 2.561, 21.59], [9.625, 6.087, 17.968], [0.793, 6.059, 21.789], [4.922, 0.811, 22.084], [8.376, 5.591, 19.457], [3.578, 1.536, 17.595], [0.84, 1.144, 17.638], [9.587, 9.547, 17.774], [3.507, 9.565, 21.602], [7.658, 8.172, 16.383], [4.457, 7.802, 19.971], [4.128, 4.17, 19.65], [2.284, 11.098, 19.874], [6.036, 9.562, 21.788], [4.925, 4.31, 22.081], [6.352, 7.537, 17.726], [7.226, 3.932, 19.678], [6.038, 2.559, 21.795], [10.248, 8.405, 19.925], [10.18, 7.811, 22.07], [9.728, 8.504, 16.026], [8.811, 7.814, 23.54], [6.368, 0.809, 23.606], [7.513, 9.562, 23.173], [8.764, 6.063, 21.587], [2.473, 10.801, 16.374], [1.114, 4.311, 23.608], [8.81, 0.814, 23.55], [3.51, 2.558, 21.601], [8.95, 2.895, 17.619], [8.532, 2.417, 19.504], [1.61, 1.733, 15.1], [7.516, 2.56, 23.177], [10.176, 0.814, 22.074], [3.558, 4.306, 23.557], [0.09, 0.743, 14.118], [3.426, 2.173, 19.465], [6.038, 6.062, 21.787], [6.369, 4.314, 23.603], [1.117, 7.808, 23.603], [0.791, 9.79, 15.483], [8.809, 4.312, 23.543], [0.761, 10.032, 19.034], [3.51, 6.057, 21.601], [3.567, 6.058, 19.317], [0.792, 2.562, 21.792], [6.37, 7.813, 23.601], [4.845, 0.917, 19.961], [6.266, 10.751, 16.09], [1.401, 5.172, 13.534], [9.491, 2.018, 15.006], [3.122, 9.635, 12.748], [8.255, 5.16, 15.598], [5.876, 3.663, 17.596], [7.726, 8.34, 12.422], [4.09, 2.613, 14.562], [8.918, 4.342, 11.388], [9.347, 7.193, 14.335], [1.777, 6.048, 18.609], [3.237, 7.464, 15.589]]}, "run_times": ["melt and quench of 2 cells with the learned potential PET-MAD, 64 runs (156 atoms): 1,839 to 5,260 s each on 4 vCPUs (AMD EPYC, Intel Xeon).", "r²SCAN relaxation, 122 runs (156 atoms): 89 to 1,435 s each on 16 vCPUs (AMD EPYC, Intel Xeon).", "HSE06 single point, 4 runs (156 atoms): 441 to 870 s each on 16 vCPUs (AMD EPYC, Intel Xeon)."]}